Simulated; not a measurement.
{"formula": "NbON", "space_group": "P2_1/m", "property": "spin–orbit splittings at the band edges", "method": {"name": "r²SCAN with spin–orbit coupling", "program": "dft", "known_error": "In our tests on 11 semiconductors with no atom heavier than tellurium, r²SCAN's split-off energies were typically 5% under the measured ones (in Carrier and Wei, arXiv:cond-mat/0403409), while its gaps are usually too narrow, and its spin splittings have had only one test against measurement (Sakano et al., arXiv:1205.3005)."}, "notes": ["The bands, and so the gap, were made self-consistent with spin–orbit coupling, with no atom moved.", "The crystal has an inversion, which with time reversal keeps every level twofold, so no band's spins are split.", "Coordinates of k are in the reciprocal axes of the conventional cell.", "The remaining notes are on the crystal's structure and ground state.", "The gap in r²SCAN is typically 20 to 30% too narrow, by our tests."], "values": {"r²SCAN_gap_without_the_coupling_eV": 1.73, "r²SCAN_gap_with_the_coupling_eV": 1.73, "valence_top_at": "near k = (0.01, 0, 0.49)", "conduction_bottom_at": "Γ", "valence_spin_splitting_meV": 0, "valence_spin_splitting_coefficient_α_eV_Å": 0, "conduction_spin_splitting_meV": 0, "conduction_spin_splitting_coefficient_α_eV_Å": 0}, "measured": ["Measured on NbNO (P21/c): band gap 2.1 eV (film).", "Measured on NbNO (P21/c): optical gap 2.1 eV (at an unstated temperature, on a film)."], "structure": {"cell": {"a": 3.859, "b": 3.32, "c": 5.284, "beta": 106.74}, "sites": [["Nb", "2e", 0.1448, 0.25, 0.2865], ["O", "2e", 0.7674, 0.25, 0.9294], ["N", "2e", 0.7319, 0.25, 0.4422]], "relaxed_in": "r²SCAN", "starting_structure": "a calculated one from the Alexandria database"}, "ground_state": {"method": "r²SCAN", "program": "dft", "energy_above_hull_meV_per_atom": 68, "magnetic_order": "none"}, "notes_on_the_results": {"notes": ["Without the coupling, neither edge is a threefold level that lies clear of the other bands, so no split-off energy is given.", "The remaining notes are on the crystal's structure and ground state.", "The crystal lies 68 meV per atom above another structure of this formula, a measured one (COD 1525453) in space group P2_1/c."]}, "run_times": {"this_property": ["r²SCAN+SOC single point with band energies (6 atoms, 144 k-points, with a search for the band edges over many further k-points): 6 s on 16 vCPUs (Intel Xeon)."]}}